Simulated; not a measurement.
{"formula": "C26H20B2Cl2N4O4", "space_group": "P-1", "property": "spin–orbit splittings at the band edges", "method": {"name": "r²SCAN with spin–orbit coupling", "program": "dft", "known_error": "In our tests on 11 semiconductors with no atom heavier than tellurium, r²SCAN's split-off energies were typically 5% under the measured ones (in Carrier and Wei, arXiv:cond-mat/0403409), while its gaps are usually too narrow, and its spin splittings have had only one test against measurement (Sakano et al., arXiv:1205.3005)."}, "notes": ["The bands, and so the gap, were made self-consistent with spin–orbit coupling, with no atom moved.", "The crystal has an inversion, which with time reversal keeps every level twofold, so no band's spins are split.", "Coordinates of k are in the reciprocal axes of the conventional cell."], "caution": "The crystal's structure or ground state is in some doubt; see the notes after the results.", "values": {"r²SCAN_gap_without_the_coupling_eV": 1.3, "r²SCAN_gap_with_the_coupling_eV": 1.3, "valence_top_at": "zone-boundary point k = (0.5, 0, −0.5)", "conduction_bottom_at": "zone-boundary point k = (0.5, 0, −0.5)", "valence_spin_splitting_meV": 0, "valence_spin_splitting_coefficient_α_eV_Å": 0, "conduction_spin_splitting_meV": 0, "conduction_spin_splitting_coefficient_α_eV_Å": 0}, "structure": {"cell": {"a": 6.608, "b": 9.403, "c": 10.296, "alpha": 111.38, "beta": 92.48, "gamma": 98.26}, "sites": [["C", "2i", 0.0163, 0.1978, 0.1339], ["C", "2i", 0.0407, 0.7252, 0.734], ["C", "2i", 0.0794, 0.0272, 0.5579], ["C", "2i", 0.0875, 0.7752, 0.3229], ["C", "2i", 0.1025, 0.6412, 0.204], ["C", "2i", 0.1263, 0.8399, 0.9816], ["C", "2i", 0.2344, 0.6853, 0.7147], ["C", "2i", 0.2492, 0.8316, 0.4387], ["C", "2i", 0.2701, 0.5703, 0.1981], ["C", "2i", 0.3237, 0.8026, 0.9678], ["C", "2i", 0.3737, 0.7247, 0.8323], ["C", "2i", 0.4199, 0.7537, 0.4286], ["C", "2i", 0.4302, 0.6279, 0.311], ["H", "2i", 0.021, 0.4005, 0.8806], ["H", "2i", 0.0821, 0.8996, 0.0852], ["H", "2i", 0.1683, 0.1682, 0.121], ["H", "2i", 0.2745, 0.6255, 0.6102], ["H", "2i", 0.2841, 0.4691, 0.1067], ["H", "2i", 0.2569, 0.1954, 0.8297], ["H", "2i", 0.4374, 0.4298, 0.6983], ["H", "2i", 0.4468, 0.019, 0.7003], ["H", "2i", 0.4611, 0.2022, 0.484], ["H", "2i", 0.5263, 0.6958, 0.8178], ["B", "2i", 0.4824, 0.8473, 0.0998], ["O", "2i", 0.3483, 0.2234, 0.9163], ["O", "2i", 0.4421, 0.9528, 0.2236], ["N", "2i", 0.072, 0.1521, 0.6733], ["N", "2i", 0.2415, 0.9552, 0.5532], ["Cl", "2i", 0.1384, 0.3248, 0.4119]], "relaxed_in": "r²SCAN+rVV10", "starting_structure": "a measured one from the Crystallography Open Database"}, "ground_state": {"method": "r²SCAN+rVV10", "program": "dft", "energy_above_hull_meV_per_atom": 270, "magnetic_order": "none"}, "notes_on_the_results": {"notes": ["Without the coupling, neither edge is a threefold level that lies clear of the other bands, so no split-off energy is given.", "The remaining notes are on the crystal's structure and ground state.", "Its volume ends 7% smaller than in the measured structure from which it began. The calculation leaves out thermal and zero-point expansion.", "In our tests on crystals of molecules, so narrow a gap in r²SCAN+rVV10 was typically 25 to 40% narrower than HSE06's, which may itself be too narrow."]}, "run_times": {"this_property": ["r²SCAN single point, 2 runs (58 atoms): 12 s (24 k-points) and 19 s (80 k-points) on 16 vCPUs (AMD EPYC).", "r²SCAN single point with band energies, 2 runs (58 atoms, 24 k-points): 12 s (bands at 14 k-points) and 21 s (bands at 54 k-points) on 16 vCPUs (AMD EPYC).", "r²SCAN+SOC single point with band energies (58 atoms, 24 k-points, with a search for the band edges over many further k-points): 35 s on 16 vCPUs (AMD EPYC).", "Together these used 26 vCPU-minutes."]}}